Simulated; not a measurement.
{"formula": "CaTeF6", "space_group": "Fm-3m", "property": "Bader charges", "method": {"name": "r²SCAN, with Bader's analysis of the density", "program": "our DFT code", "known_error": "In our tests on over 100 crystals, our DFT code's and VASP's mean charges of an element differed by 0.01 e in the median, and by about 0.3 e at most, in perchlorates, where our DFT code's match a calculation with all the electrons."}, "notes": ["A Bader charge is not an oxidation state: in a salt it's usually smaller, and in an alloy it also counts how the atoms share the space.", "Our own script averages the atoms' charges, and gives any maximum of the density on a bond between two like atoms of a non-metal or metalloid to those atoms.", "The values leave out spin–orbit coupling.", "The remaining notes are on the crystal's structure and ground state.", "The gap of a halide in r²SCAN is typically 25 to 35% too narrow, by our tests.", "With spin–orbit coupling a gap in r²SCAN is usually too narrow, so it needn't be nearer the real one than the gap without."], "structure": {"cell": {"a": 8.66}, "sites": [["Ca", "4a", 0, 0, 0], ["Te", "4b", 0.5, 0.5, 0.5], ["F", "24e", 0.2602, 0, 0]], "relaxed_in": "r²SCAN", "starting_structure": "a calculated one, made by putting other elements into a structure from the Materials Project or the Crystallography Open Database and relaxing it with the learned potential PET-OMat"}, "values": {"mean_charges_e": {"Ca": 1.72, "Te": 2.82, "F": -0.76}, "mean_basin_volumes_Å3": {"Ca": 12.1, "Te": 13.1, "F": 18.0}}, "ground_state": {"method": "r²SCAN", "program": "our DFT code", "energy_above_hull_meV_per_atom": 105, "magnetic_order": "none"}, "notes_on_the_results": {"notes": ["The basins leave out 18% of the cell, where the density is under 0.001 electrons per bohr³."]}, "run_times": {"this_property": ["Our DFT code, r²SCAN single point with Bader charges (8 atoms, 6×6×6 k-mesh): 6 s on 4 vCPUs (AMD EPYC)."]}}